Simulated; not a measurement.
{"formula": "Nb2WSe2S4", "space_group": "Cm", "property": "electric field gradients and quadrupole couplings", "method": {"name": "r²SCAN+rVV10", "program": "dft", "known_error": "In our tests on 74 crystals, none a known magnet or with a U, 83 quadrupole couplings lay typically 10% from the measured ones, but small ones can be far off, and in four salts with nearly degenerate d orbitals Fe's Mössbauer splittings were mostly 1.6 to 3 times too large."}, "notes": ["The gradients are for atoms at rest. Vzz is the tensor's principal value of largest size. A coupling is the size of eQVzz/h, for the isotope's tabulated quadrupole moment Q (Stone, IAEA, INDC(NDS)-0833, 2021). A site's number counts its element's sites in the structure's order.", "Spin–orbit coupling is left out, which can move the gradients at and beside W. In our tests it moved some heavy elements' by next to nothing, and Bi's in Bi₂Se₃ by over half.", "We haven't compared a gradient at W with measurement, so the known error doesn't cover it."], "caution": "The crystal's structure or ground state is in some doubt; see the notes after the results.", "values": {"sites": {"Nb1": {"Vzz_1e21_V_per_m2": -7.8, "asymmetry": 0.07, "Vzz_axis": "at 51° to its shortest bond (to S)", "isotope": "93Nb", "quadrupole_coupling_size_MHz": 60.3, "highest_NQR_line_MHz": 10.1}, "Nb2": {"Vzz_1e21_V_per_m2": -7.75, "asymmetry": 0.07, "Vzz_axis": "at 51° to its shortest bond (to S)", "isotope": "93Nb", "quadrupole_coupling_size_MHz": 60.0, "highest_NQR_line_MHz": 10.0}, "W": {"Vzz_1e21_V_per_m2": -17.6, "asymmetry": 0.01}, "Se1": {"Vzz_1e21_V_per_m2": -8.34, "asymmetry": 0.0}, "Se2": {"Vzz_1e21_V_per_m2": -8.74, "asymmetry": 0.0}, "S1": {"Vzz_1e21_V_per_m2": -3.62, "asymmetry": 0.02, "isotope": "33S", "quadrupole_coupling_size_MHz": 6.08, "highest_NQR_line_MHz": 3.04}, "S2": {"Vzz_1e21_V_per_m2": -3.45, "asymmetry": 0.0, "isotope": "33S", "quadrupole_coupling_size_MHz": 5.78, "highest_NQR_line_MHz": 2.89}, "S3": {"Vzz_1e21_V_per_m2": -3.46, "asymmetry": 0.0, "isotope": "33S", "quadrupole_coupling_size_MHz": 5.8, "highest_NQR_line_MHz": 2.9}, "S4": {"Vzz_1e21_V_per_m2": -3.57, "asymmetry": 0.02, "isotope": "33S", "quadrupole_coupling_size_MHz": 6.0, "highest_NQR_line_MHz": 3.0}}}, "structure": {"cell": {"a": 5.767, "b": 3.326, "c": 18.874, "beta": 95.89}, "sites": [["Nb", "2a", 0, 0, 0], ["Nb", "2a", 0.4365, 0, 0.3289], ["W", "2a", 0.2175, 0, 0.6629], ["Se", "2a", 0.8547, 0, 0.5748], ["Se", "2a", 0.9138, 0, 0.7509], ["S", "2a", 0.0767, 0, 0.2457], ["S", "2a", 0.1324, 0, 0.4122], ["S", "2a", 0.3041, 0, 0.9166], ["S", "2a", 0.3598, 0, 0.0831]], "relaxed_in": "r²SCAN+rVV10", "starting_structure": "a calculated one from the Alexandria database"}, "ground_state": {"method": "r²SCAN+rVV10", "program": "dft", "energy_above_hull_meV_per_atom": 34, "magnetic_order": "antiferromagnetic"}, "notes_on_the_results": {"notes": ["By Löwdin's projections, Nb1's d orbitals hold 4.00 electrons, and dxy + dx²−y² − (dxz + dyz)/2 − dz² is −0.01, with z along the axis of Vzz; Nb2's d orbitals hold 4.01 electrons, and dxy + dx²−y² − (dxz + dyz)/2 − dz² is −0.01, with z along the axis of Vzz. These counts move charge from anions to cations, so they compare only between sites with like neighbours, and to about 0.03 electron. A positive imbalance makes Vzz more positive, but uneven p orbitals, which aren't counted, often outweigh it.", "At W, Se1, Se2, S1, S2, S3 and S4, a coarser mesh of k-points may change the gradient by up to a quarter, or by 0.04 × 10²¹ V/m² where it is small.", "The gradients are those of the magnetic state, whose order, uneven filling of the orbitals or slight distortion can give a site a gradient or an asymmetry that the structure's symmetry forbids. Where it makes a site's atoms differ, the largest is given. Vzz runs from −7.80 to −7.15 at Nb1, from −7.75 to −7.12 at Nb2, from −3.62 to −3.21 at S1, from −3.45 to −3.14 at S2, from −3.46 to −3.17 at S3 and from −3.57 to −3.14 at S4. An NQR line leaves out the hyperfine field of that order, which would split it.", "The remaining notes are on the crystal's structure and ground state.", "The crystal's structure is within 0.1 Å of space group R3m.", "The crystal's relaxation began in space group P3m1 with 9 atoms in the primitive cell, and didn't keep that symmetry.", "DFT often gives a metal weak moments that the real one lacks, so this one's may not be real.", "The pattern of the opposed spins is in doubt, since the order that was lowest in rougher runs seems to lack a change of structure by which the ground state gained."]}, "run_times": {"this_property": ["r²SCAN+rVV10 single point with electric field gradients, 2 runs (36 atoms, spin-polarised): 2.5 min (80 k-points) and 3.4 min (160 k-points) on 16 vCPUs (AMD EPYC).", "r²SCAN+rVV10 single point (36 atoms, 160 k-points, spin-polarised): 4.9 min on 16 vCPUs (AMD EPYC).", "Together these used 2.9 vCPU-hours."]}}